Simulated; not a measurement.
{"formula": "La3AgO6", "space_group": "P2/m", "property": "point defect", "of": {"defect": "interstitial O"}, "method": {"name": "r²SCAN supercell at one k-point, searched from several starting structures in PBEsol, relaxed in VASP, given its energies by single points in our DFT code, corrected for its size, and set against HSE06's band edges", "program": "VASP 6.6.1 for the supercells' structures, with our DFT code for their energies, our DFT code for the band edges and the permittivity, and pydefect 0.10.1 for the correction", "known_error": "This sort of defect wasn't checked systematically, but donors' levels deeper than 0.1 eV were 0.4 eV from measured ones on average, and anion vacancies' 0.6 eV; formation energies were 0.5 eV off for Schottky and Frenkel pairs, nearly all in halides, and a like calculation of neutral oxygen vacancies was 0.8 eV off. All those tests but the oxygen vacancies' had VASP's energies for the supercells, and not our DFT code's. The cells weren't relaxed again in our DFT code, which would usually change the energies only slightly. A capture's relaxation and emission peak are more sensitive to that."}, "notes": ["Charges from +2 to −2 were calculated, in a supercell of 60 atoms whose images lie 10.5 Å apart. There, at one mean-value k-point, away from Γ, VASP relaxed 20 defect structures with PBEsol, and then, with r²SCAN, the best at each charge that the defect held. A relaxation stops, often at its first step in the second functional, once it is predicted to gain under 4 meV more in the first or 8 meV in the second, and that gain is counted. One that runs out of steps may have up to 50 meV left. The size correction (after Kumagai and Oba) uses a static permittivity of 15 to 22 by axis.", "The remaining notes are on the crystal's structure and ground state.", "In our tests on oxides and fluorides of Cu or Ag that is beyond divalent, the gap in r²SCAN was typically 45 to 65% narrower than HSE06's, which may itself be too wide."], "caution": "Some of these results are doubtful; see the notes after them.", "values": {"host_band_gap_eV": 2.47, "stable_charges": [2, 1, 0, -1, -2], "transition_levels": [{"charges": "+2/+1", "above_valence_band_eV": 0.85, "below_conduction_band_eV": 1.62}, {"charges": "+1/0", "above_valence_band_eV": 1.07, "below_conduction_band_eV": 1.39}, {"charges": "0/-1", "above_valence_band_eV": 1.62, "below_conduction_band_eV": 0.85}, {"charges": "-1/-2", "above_valence_band_eV": 1.93, "below_conduction_band_eV": 0.54}], "formation_energy_with_fermi_level_at_valence_band_top_eV": {"+2": -0.23, "+1": 0.62, "0": 1.7, "-1": 3.31, "-2": 5.24}, "formation_energy_with_fermi_level_in_mid_gap_eV": 1.7, "growth_for_these_energies": {"chemical_potentials_from_elements_at_0_K_eV": {"O": -0.55}, "in_equilibrium_with": ["solid La₂AgO₄ (structure by analogy)", "solid La₂O₃ from the Materials Project"]}, "unpaired_electrons": {"+2": 0, "+1": 1, "0": 0, "-1": 1, "-2": 0}, "capture_of_a_carrier": {"charge_before": 1, "captures": "electron", "zero_phonon_line_eV": 1.39, "relaxation_energy_eV": 1.03, "mean_phonon_energy_meV": 45, "huang_rhys_factor": 22.7, "classical_barrier_to_nonradiative_capture_eV": 0.03, "emission_peak_if_radiative_eV": null, "emission_width_at_300_K_eV": null}}, "structure": {"cell": {"a": 3.979, "b": 5.754, "c": 6.978, "beta": 104.16}, "sites": [["Ag", "1a", 0, 0, 0], ["La", "1c", 0, 0, 0.5], ["La", "2n", 0.3854, 0.5, 0.2258], ["O", "2l", 0.5, 0.2538, 0.5], ["O", "4o", 0.1375, 0.2487, 0.8332]], "relaxed_in": "r²SCAN", "starting_structure": "a calculated one, made by putting other elements into a structure from the Materials Project or the Crystallography Open Database and relaxing it with the learned potential PET-OMat"}, "ground_state": {"method": "r²SCAN", "program": "our DFT code", "energy_above_hull_meV_per_atom": 0, "magnetic_order": "none"}, "notes_on_the_results": {"notes": ["Aligned by the mean electrostatic potential, HSE06's valence-band top lies 0.76 eV below r²SCAN's, and its conduction-band bottom 0.32 eV above r²SCAN's, whose gap is 1.39 eV with the supercell's settings. Unless it is said below, a deep level stays put while those edges move, so its depth changes by that edge's shift.", "The formation energies and levels are from single points in our DFT code with r²SCAN, at the same k-point, on the structures that VASP relaxed: the perfect cell's and the defect's at charges of +2, +1, 0, −1 and −2. The elements' energies are our DFT code's too, as the chemical potentials are. The structures, the spins, the orbitals that decide which states count and the relaxation that follows a capture are VASP's. So are r²SCAN's own gap and band edges above, and the energy by which the perfect crystal traps a carrier, which therefore compares only roughly with the energies here.", "At a charge of −2, it has 6 La at 2.56 to 2.73 Å and 8 O at 2.64 to 2.75 Å. At a charge of −1, with one unpaired electron and 61% of the atoms' spin on one O, it has 8 O at 2.55 to 2.76 Å and 6 La at 2.65 to 2.76 Å. At a charge of 0, it has 1 O at 1.48 Å. At a charge of +1, with one unpaired electron and 71% of the atoms' spin on two O, it has 1 O at 1.42 Å. At a charge of +2, it has 2 O at 1.47 Å.", "By these energies the crystal can't form from O₂ at 1000 K and 1 bar (−1.10 eV for O), so the growth that needs the least of that gas is taken, whether or not it is the best. From its element at 0 K, whatever else that would form, it costs 0.55 eV less.", "At a charge of +1 the defect can capture an electron from the conduction-band bottom, which frees 1.39 eV. The atoms then move, by 3.2 amu^½ Å in mass-weighted distance, and give 1.03 eV to phonons, so the emission peaks at 0.36 eV. Of that relaxation, 0.27 eV is the correction for the cell's size, mostly for the ions' polarisation beyond it. The motion and its forces are only those within the cell. By the forces that set off that motion, the phonons' mean energy is 45 meV, and so the Huang–Rhys factor is 23. That makes the band 0.51 eV wide at half its height in the cold, and 0.61 eV at 300 K. The two states' parabolas cross 0.03 eV up, which is the classical barrier to capture without light. Any error in HSE06's gap passes into these energies. Stiff modes rule the phonons' mean energy, so the Huang–Rhys factor is a lower bound. By these energies so much of what the capture frees goes to phonons that it would hardly give light, so its peak and width are only for information. The electron is taken from its band's edge, though by this method it first traps itself in this crystal, by 0.42 eV, which would lower the zero-phonon line by as much. In our tests in GaN, this method's emission peaks were 0.15 to 0.9 eV too low.", "With the Fermi level less than 0.11 eV above the valence-band top its energy is below zero, so it would form until it had pushed the Fermi level back.", "By this method, the last electron at a charge of −2 is bound hardly more deeply, if at all, than one that traps itself in the perfect crystal, which gains 0.42 eV with its self-interaction avoided. So it may belong or pass to the host, and that charge may not be stable. The charge +1 is stable by only 0.11 eV, which is within this method's error, so it may not be stable at all. Each charge's spin was chosen at a k-point that splits degenerate levels, and in PBEsol unless another came close there, so a higher one may be the true one. Only its likeliest places were calculated, so a lower one may have been missed. Only the nearest neighbours are listed, so longer bonds may be left out. HSE06 often makes so wide a gap too narrow, by a few tenths of an eV or, in the widest, by over 2 eV, so levels may lie further from one edge or both than is given, and one just inside the true gap may be missed. The edges' error also passes into the formation energies of charged states, and of those with a shallow or localised carrier.", "The remaining notes are on the crystal's structure and ground state.", "The crystal's relaxation began in space group P-1 with 10 atoms in the primitive cell, and ended within 0.03 Å of the higher symmetry of space group P2/m."]}, "run_times": {"this_property": ["Our DFT code, r²SCAN single point (10 atoms, 60 k-points): 18 s on 4 vCPUs (Intel Xeon).", "Our DFT code, r²SCAN single point (10 atoms, 256 k-points): 6 s on 16 vCPUs (AMD EPYC).", "Our DFT code, HSE06 single point with band energies (10 atoms, 108 k-points, bands at 4 k-points): 3.4 min on 16 vCPUs (Intel Xeon).", "Our DFT code, r²SCAN single point with band energies (10 atoms, 128 k-points, bands at 4 k-points): 22 s on 4 vCPUs (Intel Xeon).", "Our DFT code, r²SCAN DFPT Γ-point phonons, permittivity and Born charges with their ground state (10 atoms, 90 k-points, further k-points of its own for the field's response): 38 s on 16 vCPUs (AMD EPYC).", "pydefect, finite-size charge corrections, 18 runs: 2 to 3 s each on 4 vCPUs, summing to 46 s.", "Our DFT code, r²SCAN single point, 6 runs (1 k-point): from 19 s (61 atoms) to 46 s (61 atoms, charged cell) on 4 vCPUs (Intel Xeon), summing to 3.2 min.", "Its runs, timed or not, include those on the perfect crystal, and any on an element, but not those behind its hull of competing phases."]}}